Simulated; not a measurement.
{"formula": "SrZrO3", "space_group": "Pnma", "property": "relaxed structure and ground state", "method": {"name": "BLYP", "program": "dft", "in_general": "The crystal is relaxed with density functional theory in a plane-wave PAW code, using BLYP, a GGA functional, with spin. DFT starts from a learned potential's guess (PET-MAD or PET-OMat) where that lies near the starting structure, and from the starting structure too where the guess goes far. A few collinear magnetic orders are tried wherever a moment survives, and the relaxation keeps the starting symmetry unless such an order lowers it. All this is at 0 K, for perfectly ordered crystals, without zero-point energy, spin–orbit coupling, a Hubbard U or long-range dispersion forces."}, "structure": {"cell": {"a": 5.934, "b": 8.33, "c": 5.873}, "sites": [["Sr", "4c", 0.0311, 0.25, 0.493], ["Zr", "4a", 0, 0, 0], ["O", "4c", 0.48, 0.25, 0.5754], ["O", "8d", 0.2151, 0.5398, 0.7147]], "relaxed_in": "BLYP", "starting_structure": "a measured one from the Crystallography Open Database", "before_relaxation": {"space_group": "Pnma", "cell": {"a": 5.811, "b": 8.196, "c": 5.791}, "sites": [["Sr", "4c", 0.0242, 0.25, 0.496], ["Zr", "4a", 0, 0, 0], ["O", "4c", 0.488, 0.25, 0.589], ["O", "8d", 0.208, 0.525, 0.7197]]}}, "values": {"volume_Å3_per_atom": 14.52, "density_g_per_cm3": 5.19, "formation_energy_eV_per_atom": -3.45, "band_gap_eV": 3.71, "least_direct_gap_eV": 3.74, "magnetic_order": "none"}, "measured": ["Measured at an unlisted temperature: a = 5.811 Å, b = 8.196 Å and c = 5.791 Å (Cavalcante et al., Solid State Sciences 9, 1020, 2007; COD 1528398). The relaxed volume is 5.3% larger. In the measured cell, the relaxed fractional coordinates put every atom within 0.14 Å of its measured place."], "notes_on_the_results": {"notes": ["Relaxed SrZrO₃: space group Pnma, 20 atoms in the primitive cell, 14.52 Å³ per atom, 5.19 g/cm³", "Neighbours: Sr has 10 O (8 at 2.55 to 2.95 and 2 at 3.31 to 3.35 Å) [2 more O at 3.51 Å]. Zr has 6 O (4 at 2.13 and 2 at 2.14 Å) [ZrO₆ octahedron]. O1 has 2 Zr at 2.13 Å (155° apart) and 4 Sr (2 at 2.55 to 2.71 and 2 at 3.31 to 3.35 Å). O2 has 2 Zr at 2.13 and 2.14 Å (156° apart) and 3 Sr (1 at 2.59, 1 at 2.83 and 1 at 2.95 Å). The shortest Sr–Zr distance is 3.48 Å.", "Formation energy: −3.450 eV per atom, from fcc Sr (space group Fm-3m), hcp Zr (space group P6_3/mmc) and O₂ molecules.", "Magnetism: no moments survive from a start with parallel spins.", "Band gap (BLYP): 3.71 eV, indirect, from the zone-boundary point k = (0.5, 0, 0.5) to Γ. The least direct gap is 3.74 eV, at Γ. Here k is in the reciprocal axes of the conventional cell."]}, "run_times": {"this_calculation": ["BLYP single point, 2 runs (20 atoms): 9 s (36 k-points, spin-polarised) and 20 s (150 k-points) on 4 vCPUs.", "BLYP relaxation (20 atoms, 36 k-points, 6 steps): 21 s on 4 vCPUs (Intel Xeon).", "BLYP single point with band energies (20 atoms, 36 k-points, bands at 73 k-points): 10 s on 16 vCPUs (AMD EPYC).", "BLYP single point with band energies, 2 runs (20 atoms, 36 k-points): 8 s (bands at 15 k-points) and 12 s (bands at 41 k-points) on 4 vCPUs (AMD EPYC).", "Together these used 7.3 vCPU-minutes."]}}